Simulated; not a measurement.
{"formula": "CsVCl14", "space_group": "C2", "property": "magnetic ground state among collinear orders", "method": {"name": "r²SCAN+rVV10", "program": "dft", "known_error": "On insulators without a U in our tests, it told rightly whether a magnet has a net moment or is an antiferromagnet in 124 of 135, missed measured ordered moments by 0.4 μB on average, and gave an order to 9 of 22 that really have none. Its competing phases and elements may have used any of our builds. Put on one zero, their energies agreed within 0.13 meV per atom in nine of ten, but about one magnetic run in fifty ended in another state."}, "notes": ["The moments are spins alone, and a site's is that within a sphere whose radius is about 0.4 of its atom's shortest bond.", "A label such as Cl7 counts that element's sites, in the structure's order.", "DFT overbinds the Cl₃⁻ ion. In our test of the free ion, Cl⁻ and Cl₂ bind by 1.07 eV in CCSD(T), but by 1.50 in r²SCAN and 1.29 in HSE06. So a crystal that holds it can seem more stable than it is, by about that difference for each ion. In our tests on three salts of Br₃⁻ and I₃⁻, which are measured from the solid halogens, r²SCAN and HSE06 differed by under 0.1 eV, against 0.6 to 0.7 for those of F₃⁻.", "Without a U, the gap in r²SCAN+rVV10 of a compound with moments on an open d shell can be several times too narrow."], "caution": "Some of these results are doubtful; see the notes after them.", "structure": {"cell": {"a": 10.169, "b": 16.674, "c": 6.531, "beta": 119.9}, "sites": [["Cs", "2a", 0, 0, 0], ["V", "2a", 0, 0.4777, 0], ["Cl", "2b", 0, 0.6034, 0.5], ["Cl", "2b", 0, 0.9559, 0.5], ["Cl", "4c", 0.085, 0.1724, 0.6675], ["Cl", "4c", 0.0716, 0.7792, 0.2612], ["Cl", "4c", 0.1101, 0.3939, 0.8778], ["Cl", "4c", 0.1248, 0.5954, 0.9015], ["Cl", "4c", 0.1953, 0.5015, 0.3463], ["Cl", "4c", 0.2528, 0.2863, 0.4105]], "relaxed_in": "r²SCAN+rVV10", "starting_structure": "a calculated one from the Alexandria database"}, "values": {"magnetic_order": "antiferromagnetic", "kind_of_order_is_decided_in_this_method": false, "net_moment_μB_per_formula_unit": 0.0, "site_moments_μB": {"V": [0.46, -0.46], "Cl7": [0.06, -0.06]}, "list_of_orders": [{"order": "the ground state's order (spins opposed in all of the V–V pairs at 6.52 Å, all at 8.97 Å and none at 9.77 Å)", "energy_meV_per_magnetic_atom": 0.0}, {"order": "parallel spins on V", "energy_meV_per_magnetic_atom": 0}, {"order": "spins opposed in none of the V–V pairs at 6.52 Å, none at 8.97 Å and all at 9.77 Å", "energy_meV_per_magnetic_atom": 0.0}, {"order": "spins opposed in none of the V–V pairs at 6.52 Å, all at 8.97 Å and half at 9.77 Å", "energy_meV_per_magnetic_atom": 0.1}]}, "ground_state": {"method": "r²SCAN+rVV10", "program": "dft", "energy_above_hull_meV_per_atom": 115}, "notes_on_the_results": {"notes": ["By their coarse meshes of k-points, the list's energies can be several meV off.", "The lowest orders that were compared lie within 1 meV per magnetic atom of each other, so in this method the crystal would order only below about 10 K, if at all, unless other pairs of spins couple more strongly.", "The crystal's relaxation moved far from the starting structure.", "The magnetic order is undecided, since the lowest states are too close to rank with confidence. The values are for one of them. Spins are opposed in all of the V–V pairs at 6.53 Å and in all at 8.94 Å. The spins form alternating (001) layers, 5.7 Å apart.", "This is the lowest state found from 12 collinear starts. The list's distances and energies, per V, are from rougher runs with fewer k-points, on the structure relaxed from parallel spins. With the two compared states relaxed and with the full k-points, this state lies 0.8 meV per V below the state whose large V spins are parallel. The gap depends on the order: in r²SCAN+rVV10 and on the same k-points, another state, with no net moment, has a gap that is 0.19 eV narrower. The list leaves out further states, from +0.1 up."]}}